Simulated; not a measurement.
{"formula": "TiMoBi", "space_group": "Cmcm", "property": "orbital make-up of the electronic states", "method": {"name": "r²SCAN+rVV10, with Löwdin's projections of the states", "program": "our DFT code", "known_error": "In our tests on 61 crystals, our DFT code and VASP agreed within 0.05 eV on a centre and 1 point on a share nine times in ten, but another choice of orbitals often changes a share by 10 to 60% of itself, and typically moves a centre by 0.1 eV, or by 0.3 for an early metal's d and 0.7 for a metal's p."}, "notes": ["Our DFT code projects the states on free atoms' orbitals, made orthogonal by Löwdin's method, and our own script averages over energy, so counts and shares are approximate.", "A shell's centre is the mean energy of the middle 80% of its filled states, over all its element's atoms, and its marks are the means around their 10% and 90% points. Its count includes its share of the bonds, so a formally empty shell has one too.", "Energies are from the Fermi level, and states are counted down to −17 eV. A shell may have gaps between its marks, so its centre is a mean and needn't be a level. Weight in a distant band can pull a mark far out, and the centre too.", "Densities of states are of both spins, and are converged to about 5%, except beside narrow peaks and in dips. Those at the Fermi level are averaged over about 0.1 eV, so beside a steep edge they take in its tail.", "The rest of the states lies in shells that aren't named, such as most elements' outer s, or in no orbital, as between the atoms. Most metals' empty p shells aren't projected on, so their neighbours' counts and shares take in part of that weight.", "These states are calculated without spin–orbit coupling, which would split Bi 6p."], "caution": "The crystal's structure or ground state is in some doubt; see the notes after the results.", "values": {"filled_shells": {"Ti 3d": {"electrons_per_atom": 2.9, "centre_eV": -1.7, "lower_mark_eV": -3.8, "upper_mark_eV": -0.2}, "Mo 4d": {"electrons_per_atom": 5.3, "centre_eV": -2.31, "lower_mark_eV": -3.8, "upper_mark_eV": -0.9}, "Bi 6s": {"electrons_per_atom": 1.8, "centre_eV": -10.87, "lower_mark_eV": -12.5, "upper_mark_eV": -5.1}, "Bi 6p": {"electrons_per_atom": 3.4, "centre_eV": -2.89, "lower_mark_eV": -6.0, "upper_mark_eV": -0.8}}, "states_at_the_fermi_level_per_eV_per_atom": 0.94, "mean_states_per_eV_per_atom_in_ranges_from_the_fermi_level": {"−1.5 to 0 eV": 0.86, "−0.3 to 0 eV": 0.81, "0 to 0.3 eV": 0.73, "0 to 1.5 eV": 0.76}, "shares_at_the_fermi_level_percent": {"Ti 3d": 60, "Mo 4d": 20, "Bi 6p": 12, "Bi 6s": 1, "the rest": 7}, "states_at_the_fermi_level_per_eV_per_atom_of_its_element": {"Ti 3d": 1.68, "Mo 4d": 0.55, "Bi 6s": 0.031, "Bi 6p": 0.34}}, "structure": {"cell": {"a": 3.301, "b": 23.21, "c": 3.31}, "sites": [["Ti", "4c", 0, 0.1571, 0.25], ["Mo", "4c", 0, 0.2825, 0.25], ["Bi", "4c", 0, 0.4236, 0.25]], "relaxed_in": "r²SCAN+rVV10", "starting_structure": "a calculated one from the Alexandria database"}, "ground_state": {"method": "r²SCAN+rVV10", "program": "our DFT code", "energy_above_hull_meV_per_atom": 80, "magnetic_order": "ferromagnetic"}, "notes_on_the_results": {"notes": ["Within 1.5 eV of the Fermi level the density of states, per eV and atom and averaged over about 0.1 eV, is highest (1.19) at −1.45 eV. Within 1.5 eV of the Fermi level it is lowest (0.55) at +0.30 eV.", "The remaining notes are on the crystal's structure and ground state.", "The crystal's relaxation began in space group I4/mmm with 6 atoms in the primitive cell, and didn't keep that symmetry.", "DFT often gives a metal weak moments that the real one lacks, so this one's may not be real."]}, "run_times": {"this_property": ["Our DFT code, r²SCAN+rVV10 single point with density of states (12 atoms, 726 k-points, 4,400-point k-mesh for the density of states, spin-polarised): 5.5 min on 16 vCPUs (AMD EPYC)."]}}